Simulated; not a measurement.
{"formula": "Cr", "space_group": "Im-3m", "property": "vacancy", "of": {"defect": "Cr vacancy", "charge": 0}, "method": {"name": "r²SCAN supercell, relaxed in a fixed cell", "program": "dft", "known_error": "In 25 pure metals the vacancy's energy was 0.3 eV from the measured one on average and up to 1.1 eV off; no alloy or metallic compound was checked, and of magnetic compounds only two oxides, whose O vacancies were 0.3 and 0.9 eV too high."}, "notes": ["It is in an antiferromagnetic supercell of 64 atoms that repeats every 10.3 Å.", "The remaining notes are on the crystal's structure and ground state.", "r²SCAN can give a metal moments that are too large, or that the real one lacks, and can choose the wrong order.", "r²SCAN's large moments on Cr made several metals' volumes over 5% too large in our tests."], "caution": "Some of these results are doubtful; see the notes after them.", "structure": {"cell": {"a": 2.961}, "sites": [["Cr", "2a", 0, 0, 0]], "relaxed_in": "r²SCAN", "starting_structure": "a measured one from the Crystallography Open Database"}, "values": {"formation_energy_with_its_atom_put_in_its_element_eV": 2.89, "the_same_with_no_atom_moved_eV": 2.94, "element_as": "antiferromagnetic bcc Cr (space group Im-3m)", "change_of_net_moment_muB": 3.9}, "measured": ["The measured formation enthalpy of a vacancy is 2 ± 0.2 eV, from 296 to 2,049 K, by positron annihilation (Smedskjaer et al., 1985).", "Measured on Cr (bcc, Im-3m): vacancy formation energy 2.1 eV.", "Measured on Cr (bcc, Im-3m): vacancy formation energy 2 eV."], "ground_state": {"method": "r²SCAN", "program": "dft", "energy_above_hull_meV_per_atom": 0, "magnetic_order": "antiferromagnetic"}, "notes_on_the_results": {"notes": ["Relaxing moves the nearest atoms: 14 Cr by 0.01 Å inwards on average.", "The defect shifts the Fermi level of so small a cell, so the energy can lie 0.5 eV above a lone defect's.", "A learned potential (PET-OMat) gave DFT its first guess, and found no other low minimum by pushing the atoms around this vacancy.", "The remaining notes are on the crystal's structure and ground state.", "Its volume ends 8% larger than in the measured structure from which it began, which is beyond the usual error.", "Learned potentials relaxed some other structures of this formula and put them higher, and DFT didn't calculate them, so one may still be lower."]}, "run_times": {"this_property": ["The learned potential PET-OMat, relaxations of a supercell with a vacancy (63 atoms, 1 defect position): 21 s on 16 vCPUs (AMD EPYC).", "r²SCAN relaxation in a fixed cell, 2 runs (3×3×3 k-mesh, spin-polarised): 3.7 min (64 atoms, 3 steps) and 5.4 min (63 atoms, 4 steps) on 16 vCPUs.", "r²SCAN single point, 2 runs (2 atoms, spin-polarised): 3 s (864 k-points) and 5 s (6,912 k-points) on 4 vCPUs (Intel Xeon).", "r²SCAN single point, 2 runs (63 atoms, spin-polarised): 91 s (3×3×3 k-mesh) and 6.2 min (6×6×6 k-mesh) on 16 vCPUs (Intel Xeon).", "Together these used 4.6 vCPU-hours.", "Its runs, timed or not, include those on the perfect crystal, but not any shared ones behind its element's energy."]}}